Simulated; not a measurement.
{"fragment": "star-C4", "formula": "C4", "abbreviations": {"star-C4": "three bare carbon atoms around a fourth, C4"}, "face": "NiAl(110)", "about": "Part of a survey of atoms and small clusters of C, B, Si and P, some with N or O, which a precursor or co-reactant might leave in the thermal atomic layer deposition of NiAl on itself. The slab was cut from the crystal at rev-vdW-DF2's lattice (a = 2.881 Å), and is 6.2 Å thick, with its lowest 50% of atoms held and Al and Ni outermost. In rev-vdW-DF2 it had the lowest surface energy of 8 endings of 5 low-index faces that aren't polar, each in its smallest cell, at chemical potentials midway between those of the film's equilibria with its two neighbouring solids. In rev-vdW-DF2's tests of this slab with Cl, CO and an adatom, a finer k-mesh than the energies' moved an energy of adsorption by up to 0.02 eV (1.2%), a wider cell (where the site was the same) by 0.01 eV (1.1%), and more held layers by 0.04 eV (2.9%), where the percentages are of those energies' mean size.", "method": "Plane-wave PAW DFT. rev-vdW-DF2 made the structures and vibrations, from starts that learned potentials proposed, and r²SCAN+rVV10, optB88-vdW and RPBE are single points on those structures. optB88-vdW is close kin to rev-vdW-DF2, so their agreement shows little, and RPBE has no dispersion, so it binds large fragments too weakly. A star marks what is adsorbed. Each fragment is alone in its cell on a clean face, where a film that grows is crowded and rough. Energies are electronic, with no zero-point energy unless they say so. The slab is Al32Ni32, with its lowest 32 atoms held, in a cell of 0.94 nm² by 20 Å, with a dipole correction. Its k-mesh is 2×2 shifted for structures and 3×3 for energies, which are extrapolated from a Gaussian smearing of 0.2 eV. Each energy had a search for lower electronic states. rev-vdW-DF2's also tested for a magnet, and the other methods have spin only where it found one. Free molecules and solids were relaxed in rev-vdW-DF2 too, in cells and meshes of their own, and each method has one cutoff for them and the slab. Atoms count as bonded within 1.22 times the sum of their covalent radii plus 0.1 Å, and hollows of different stacking aren't told apart. Wavenumbers are with the slab held still, so by the reduced mass the stretch of a bond to one of its atoms is too low, by up to about half where that atom is much the lighter.", "search": "The learned potential PET-MAD relaxed 112 starts, which were made by docking it at random sites. It then tried 64 changes to the lowest. Another learned potential relaxed 144 more starts. DFT relaxed 5 of the proposed structures.", "known_errors": ["Against 9 binding energies of H, O and small molecules on Ru, Rh and Ir, derived from measurements, the mean absolute error was 0.33 eV (29% of the mean size) in rev-vdW-DF2, 0.49 (43%) in r²SCAN+rVV10, 0.33 (29%) in optB88-vdW and 0.29 (25%) in RPBE. In rev-vdW-DF2, all of them were too strong. RPBE's error is mostly that of NH₃ and two alkanes, which it binds too weakly or not at all. In rev-vdW-DF2, 7 differences between them of over 0.2 eV (0.61 on average) were 25% off, and 100% had the right sign. So rev-vdW-DF2 missed our pass mark (0.2 eV and 25%, with differences under 50% off and 85% right in sign). Trends between faces are barely tested. No measured case had a halogen, a precursor or a large ligand, or was on Mo or a compound.", "No measured case had B, Si, P, a bare cluster or a C–C scission, and the error in an energy of formation grows with each atom.", "A random 75 early fragments were searched again, about three times as hard and from another seed. In rev-vdW-DF2 that found a state over 0.1 eV lower (3% of a mean formation energy) in 6 of them, by at most 0.8 eV. The larger ones among them had had about 50 to 65 starts on PET-MAD, where later ones have 112."], "first_starts_that_became_something_else_on_PET-MAD": {"CCCC*": 32, "cyclo[C(C)CC]*": 18, "[C]1[C]2[C][C]12*": 2}, "formation_energy_eV": {"reaction": "4 CH4(g) → star-C4* + 8 H2(g)", "rev-vdW-DF2": 9.37, "r²SCAN+rVV10": 10.12, "optB88-vdW": 9.36, "RPBE": 10.65, "range": "1.29 eV, 13% of their mean size (0.76 eV without RPBE)", "signs": "agree"}, "formation_energy_per_atom_eV": {"rev-vdW-DF2": 2.34, "r²SCAN+rVV10": 2.53, "optB88-vdW": 2.34, "RPBE": 2.66}, "in_rev-vdW-DF2": {"bonded": "C to 1 Al and 2 Ni (×2); C to 1 Ni; C to 2 Al and 2 Ni", "bonds_to_the_slab_Å": {"C1–Ni(s)": [1.94, 2.08], "C1–Al(s)": [2.01], "C2–Ni(s)": [1.9], "C3–Ni(s)": [1.94, 2.08], "C3–Al(s)": [2.01], "C4–Al(s)": [1.96, 1.96], "C4–Ni(s)": [2.16, 2.24]}, "own_bonds_Å": {"C1–C2": 1.48, "C2–C3": 1.48, "C2–C4": 1.48}, "bader_charge_e": -3.4, "bader_charges_e": {"C1": -0.98, "C2": -0.04, "C3": -0.97, "C4": -1.41}, "work_function_eV": {"clean": 4.89, "with_it": 5.02}, "d_band_centre_of_the_bonded_atoms_when_clean_eV": -1.53, "largest_move_of_a_slab_atom_Å": 0.43, "wavenumbers_cm-1": "291 320 385 406 432 484 534 688 693 929 1028 1044", "poses_and_their_eV_above_it_on_the_structures_mesh": [["C to 1 Al and 2 Ni (×2); C to 1 Ni; C to 2 Al and 1 Ni", -0.02], ["C to 1 Al and 2 Ni (×2); C to 1 Ni; C to 2 Al and 2 Ni", 0.0], ["C to 2 Al and 2 Ni; C to 1 Ni; C to 1 Al and 2 Ni (×2)", 0.0], ["C to 1 Al and 2 Ni; C to 1 Al; C to 2 Al and 1 Ni (×2)", 0.14], ["C to 2 Al and 1 Ni (×3); C to 1 Ni", 0.15]], "structure_Å": "C1 0.00 0.00 1.02; C2 -0.15 -1.43 1.36; C3 -1.45 -2.05 1.03; C4 1.02 -2.26 0.95; Al(s) -1.38 1.17 0.15; Ni(s) 1.19 1.19 0.06; Ni(s) -0.26 -1.36 -0.54; Al(s) -3.01 -1.14 0.15; Ni(s) -2.17 -3.57 0.06; Al(s) 0.20 -3.85 0.14; Al(s) 2.24 -0.96 0.14; Ni(s) 2.68 -3.43 0.02"}, "run_times": ["a search for a fragment's poses with the learned potential PET-MAD (68 atoms): 330 s on 16 vCPUs (AMD EPYC).", "relaxations with a learned potential, and not DFT (68 atoms): 19 s on one shared H100.", "rev-vdW-DF2 relaxation of a slab, 6 runs (64 to 68 atoms): 23 to 49 s each on 16 vCPUs (AMD EPYC, Intel Xeon).", "rev-vdW-DF2 single point on a slab, with a search for lower electronic states, 4 runs (64 to 68 atoms): 11 to 226 s each on 16 vCPUs (AMD EPYC, Intel Xeon).", "r²SCAN+rVV10 single point on a slab, with a search for lower electronic states, 2 runs (64 to 68 atoms): 55 to 79 s each on 16 vCPUs (AMD EPYC).", "optB88-vdW single point on a slab, with a search for lower electronic states, 2 runs (64 to 68 atoms): 19 to 39 s each on 16 vCPUs (AMD EPYC, Intel Xeon).", "RPBE single point on a slab, with a search for lower electronic states, 2 runs (64 to 68 atoms): 16 to 37 s each on 16 vCPUs (AMD EPYC, Intel Xeon).", "rev-vdW-DF2 force constants of an adsorbate by finite differences in the DFT code (68 atoms): 522 s on 16 vCPUs (Intel Xeon)."]}